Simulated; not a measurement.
{"formula": "BaGeSi3O9", "space_group": "P-6c2", "property": "second-order optical susceptibility", "method": {"name": "r²SCAN perturbation theory to third order, for the electrons at low frequency with the ions held", "program": "The DFT code, with our own scripts for the figures over directions", "known_error": "In our tests on 17 crystals with gaps over 1.5 eV in r²SCAN, a main entry was typically 15% from the one measured with infrared light and at worst 3 times it, in NaNO₂, and small entries were far rougher."}, "notes": ["The response has local fields but no excitons, and keeps r²SCAN's own gap, which is about 4.8 eV on its k-mesh, though a mesh can miss the band edges.", "d is half of χ⁽²⁾, in Voigt's notation with x along a and z along c. Symmetry, and Kleinman's at low frequency, gives the entries that aren't listed, and all change sign in the inverted crystal.", "A powder's d is Kurtz and Perry's root mean square over orientations, which ignores phase matching. The largest d is a size, without its sign.", "Miller's ratio is the powder's d over the cube of the mean linear susceptibility.", "A direction in square brackets is a lattice vector's.", "The remaining notes are on the crystal's structure and ground state.", "The gap in r²SCAN is typically 20 to 30% too narrow, by our tests."], "structure": {"cell": {"a": 6.599, "c": 9.572}, "sites": [["Ba", "2a", 0, 0, 0], ["Ge", "2c", "1/3", "2/3", 0], ["Si", "6k", 0.4529, 0.039, 0.25], ["O", "6k", 0.4075, 0.2635, 0.25], ["O", "12l", 0.1013, 0.4281, 0.1097]], "relaxed_in": "r²SCAN", "starting_structure": "a calculated one from the Materials Cloud three-dimensional crystals database, as copied in the data set Massive Atomic Diversity"}, "values": {"powder_d_pm_per_V": 0.36, "largest_d_with_pump_and_harmonic_polarised_alike_pm_per_V": 0.53, "light_polarised_for_that_d": "along [1 −1 0]", "d_pm_per_V": {"d22": 0.53}, "refractive_indices_for_light_polarised": {"across c": 1.678, "along c": 1.658}, "miller_ratio_pm_per_V": 0.063}, "ground_state": {"method": "r²SCAN", "program": "dft", "energy_above_hull_meV_per_atom": 0, "magnetic_order": "none"}, "run_times": {"this_property": ["r²SCAN DFPT Raman tensors and χ⁽²⁾ with their ground state (28 atoms, 18 k-points, 48-point k-mesh for the density and further k-points of its own for the field's response): 2.3 min on 16 vCPUs (AMD EPYC)."]}}